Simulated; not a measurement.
{"material": "amorphous SiO₂/largely crystalline HfO₂ with an oxide layer of Po, at 10.9×10¹⁴ cations/cm²", "family": "thinner and thicker dipole layers between amorphous silica and largely crystalline hafnia", "design": {"dopant": "Po", "codopant": null, "share": 50, "cations": 12}, "added_cations_1e14_per_cm2": {"Po": 10.88}, "method": "Learned potentials made this structure. NEP89 quenched the two films, and PET-MAD relaxed them, and then, with every mass set to 25 u, melted the middle of the stack at 5000 K, held it at 3200 K for 4.5 ps, cooled it to 1400 K in 9 ps and then to 100 K, and relaxed it. r²SCAN at 500 eV (PAW, Γ point, dipole correction) then relaxed it for up to 12 steps, towards 0.12 eV/Å. Atoms tagged 0 stayed where the potentials put them, and those tagged 2 moved as one body. The undoped stacks' and crystalline oxides' values were calculated beforehand in the DFT code, with the same PAW files. A threshold shift is the vacuum step of a blank, which is the same stack with a layer of HfO₂, less this stack's. The blank's layer has as many cations as this one. What HSE06 adds to the blank is taken from a blank with eight. No cell was tested for whether bonds still join the silica to the hafnia.", "check_against_measurements": "At this dose the method failed its check. With La, Al and Y, mean shifts from the blank were 0.37 V off, where predicting no shift gives 0.29, though the three came out in the measured order. From the stack with no layer, which wasn't the check's zero, they were 0.20 V off. The measured values were interpolated or scaled from other doses, and the other elements and quantities are unchecked at this one. No measured shift was compared for Po.", "limits": "There is no silicon channel, gate metal or fixed charge, and the layer was put at the interface by hand. The potentials have no explicit long-range electrostatics. PET-MAD's energies favour large dipoles more than r²SCAN's do, so it probably exaggerates differences between layers. The slab's free faces can set its gap. The melt's height is fixed by an assumed volume for each oxide, which the added thickness mostly repeats.", "note": "This is one small glass. Its step scatters from glass to glass by 0.6 to 1.2 V, depending on the layer, so only the mean of many is a prediction. A state's shares are as the DFT code divides it among the atoms, and another division would give other shares.", "zero_of_the_shifts": "The blank only adds HfO₂ to HfO₂, which should shift nothing, yet its vacuum step lies 0.41 ± 0.05 V from that of the stack with no layer, for an unknown cause. So the zero of these shifts is unsure by about that much, and those from the blank were mostly more negative than the measured ones.", "threshold_shift_of_all_cells_V": {"mean": -0.994, "standard_error": 0.062, "cells": 125, "mean_from_the_stack_with_no_layer": -0.578}, "r2SCAN": {"vacuum_step_hafnia_less_silica_eV": -0.45, "slab_gap_eV": 2.949, "highest_filled_state_shares": {"Si": 0.0, "O": 0.85, "Hf": 0.04, "Po": 0.11}, "lowest_empty_state_shares": {"Si": 0.01, "O": 0.48, "Hf": 0.01, "Po": 0.5}, "threshold_shift_V": -1.273, "largest_force_left_eV_per_angstrom": 0.066, "dopants": {"Po": {"effective_coordination_number": 3.89, "oxygen_bond_angstrom": 2.094, "share_of_its_oxygens_on_Si": 0.24, "share_of_its_oxygens_on_Hf": 0.36}}, "Si_O_Si_bridges": 41, "oxygens_on_one_Si": 14, "O_O_bonds": 0}, "structure_from_the_learned_potentials": {"cell_angstrom": [10.5, 10.5, 31.0], "elements": "Si Si O O Si O O Si O Si Si Si O O O O Si Si O O O O Si O O O O O Si O Si O O O O O Si O Si O Si O O O O O O O O O Si O Si Si Si Si O Si O O O O O Si Si O O O O O O Si O O O O O O Hf O O O O O Hf O O Hf O Hf O O Hf O O O Hf Hf O Hf Hf O O Hf O O O O Hf Hf O Hf Hf Hf O O O O Hf O O O O O O O Hf O Hf Hf O O Hf O O O O Hf Hf Hf O Hf O O Po Po Po O O O O Po O Po O O O Po O O O Po O Po O O Po O O O Po O O Po O O O Po O O", "tags": "100111101110010111010010101001011010100111000111111010001110000100111010112212212112222221111121121222211212222121211112221111112122212121211122111111111111111111111111111111111111", "positions_angstrom": [[8.491, 4.419, 16.66], [10.06, 7.42, 6.206], [2.42, 7.739, 7.344], [3.627, 8.074, 9.643], [3.872, 4.318, 18.019], [0.756, 3.446, 9.42], [4.119, 4.277, 9.951], [6.4, 3.985, 6.752], [5.265, 8.443, 14.393], [2.824, 2.364, 13.022], [8.138, 2.359, 11.309], [7.18, 6.887, 5.9], [9.618, 8.591, 7.258], [5.769, 4.677, 12.207], [2.889, 2.609, 8.268], [0.6, 9.547, 9.886], [0.486, 3.4, 11.012], [7.477, 4.824, 9.454], [6.654, 5.325, 5.81], [0.138, 4.955, 11.437], [2.307, 5.9, 5.549], [6.117, 7.909, 5.169], [5.04, 5.243, 10.915], [0.992, 3.598, 6.742], [3.535, 3.728, 13.379], [8.722, 7.001, 5.34], [9.779, 7.61, 11.121], [6.251, 1.048, 8.316], [8.091, 9.01, 7.622], [2.404, 1.581, 14.423], [3.432, 8.661, 8.194], [2.536, 0.634, 10.408], [0.244, 9.688, 12.604], [0.709, 1.144, 8.19], [6.196, 5.744, 9.854], [4.889, 4.062, 7.322], [9.405, 6.044, 11.164], [2.571, 5.163, 8.023], [4.986, 8.916, 5.794], [1.73, 7.734, 11.476], [1.583, 0.118, 9.17], [5.093, 3.818, 18.982], [0.806, 8.001, 5.302], [0.138, 6.085, 6.967], [6.625, 2.439, 6.171], [5.262, 0.005, 10.384], [7.636, 0.953, 10.704], [7.504, 3.508, 10.38], [5.928, 3.764, 14.962], [8.818, 5.68, 9.699], [3.296, 7.815, 11.189], [2.778, 10.134, 8.187], [0.428, 8.744, 11.335], [1.266, 2.675, 8.077], [3.678, 4.028, 8.388], [6.469, 0.862, 6.691], [4.174, 6.516, 11.52], [3.88, 0.198, 11.198], [9.753, 2.386, 11.214], [7.447, 4.266, 7.952], [7.717, 10.283, 6.635], [4.834, 8.659, 7.4], [3.55, 8.438, 5.107], [6.692, 0.226, 9.634], [1.484, 5.181, 6.797], [7.299, 7.582, 7.385], [1.646, 2.798, 11.978], [7.589, 9.456, 9.117], [9.886, 4.648, 17.458], [5.354, 0.035, 5.766], [0.242, 9.581, 20.273], [2.321, 7.546, 5.73], [2.316, 4.38, 18.517], [1.704, 4.32, 15.407], [3.758, 4.42, 25.842], [6.203, 7.914, 25.889], [7.925, 0.877, 22.178], [6.523, 6.162, 24.077], [7.64, 0.914, 24.357], [4.249, 5.714, 17.249], [3.802, 6.159, 23.881], [5.528, 9.592, 20.237], [2.708, 7.986, 22.247], [9.056, 9.662, 23.88], [7.64, 4.413, 24.363], [9.01, 7.915, 25.838], [3.756, 0.915, 25.832], [2.391, 7.911, 24.359], [6.198, 0.91, 25.882], [1.509, 4.442, 20.486], [1.878, 8.077, 18.49], [7.838, 8.166, 15.909], [9.344, 9.605, 21.774], [6.86, 8.142, 18.343], [9.004, 0.916, 25.834], [0.107, 6.847, 15.603], [7.25, 4.403, 13.607], [10.304, 6.162, 25.466], [10.448, 7.813, 21.98], [2.391, 4.414, 24.363], [5.056, 9.66, 25.461], [6.522, 2.664, 24.075], [1.276, 9.663, 24.079], [6.585, 4.552, 20.273], [8.705, 4.513, 15.055], [6.202, 4.409, 25.893], [2.527, 6.4, 13.998], [9.05, 2.668, 23.881], [5.053, 6.161, 25.469], [2.388, 0.914, 24.361], [3.801, 2.67, 23.882], [9.309, 6.118, 21.699], [7.643, 7.912, 24.362], [3.997, 2.704, 21.848], [1.272, 6.162, 24.072], [2.877, 9.555, 20.239], [7.944, 6.108, 20.22], [7.926, 7.916, 22.184], [9.16, 2.744, 21.694], [9.008, 4.42, 25.839], [3.804, 9.66, 23.876], [1.271, 2.663, 24.072], [2.692, 0.874, 22.23], [5.211, 1.135, 21.572], [2.667, 4.416, 22.262], [10.423, 4.428, 21.908], [1.472, 7.888, 20.565], [9.674, 7.682, 18.06], [10.303, 9.662, 25.468], [4.142, 6.208, 21.775], [0.953, 7.91, 25.889], [0.947, 0.914, 25.89], [5.053, 2.663, 25.468], [5.245, 7.927, 22.054], [0.951, 4.41, 25.889], [7.888, 4.436, 22.199], [3.76, 7.913, 25.831], [4.162, 9.674, 21.763], [10.302, 2.663, 25.466], [6.695, 7.901, 20.47], [5.224, 4.333, 21.765], [6.807, 0.736, 20.317], [6.527, 9.661, 24.069], [9.05, 6.164, 23.88], [3.293, 9.471, 17.963], [8.692, 9.315, 17.319], [6.396, 1.782, 16.546], [7.762, 2.588, 12.847], [6.7, 6.329, 14.41], [0.101, 2.757, 20.108], [3.778, 9.211, 11.931], [1.315, 0.993, 20.407], [2.759, 2.723, 20.344], [3.693, 9.732, 14.626], [8.352, 5.857, 12.381], [5.446, 6.306, 20.151], [2.721, 6.188, 20.434], [4.054, 4.822, 15.046], [4.622, 0.138, 16.139], [3.915, 1.298, 12.388], [10.064, 9.644, 15.678], [0.716, 5.656, 14.127], [6.599, 0.828, 18.319], [9.337, 0.204, 14.148], [7.728, 0.474, 15.702], [8.077, 9.637, 20.203], [6.669, 7.776, 12.985], [7.364, 5.475, 17.248], [10.393, 0.981, 21.951], [0.284, 6.142, 19.997], [1.467, 2.311, 16.201], [7.97, 2.965, 17.159], [10.307, 1.945, 15.165], [0.62, 6.364, 17.578], [3.788, 3.32, 16.62], [7.971, 9.224, 13.272], [2.038, 0.537, 17.773], [6.266, 7.083, 16.67], [2.804, 8.646, 16.055], [7.613, 2.709, 20.283]]}, "structure_after_r2SCAN": {"cell_angstrom": [10.5, 10.5, 31.0], "elements": "Si Si O O Si O O Si O Si Si Si O O O O Si Si O O O O Si O O O O O Si O Si O O O O O Si O Si O Si O O O O O O O O O Si O Si Si Si Si O Si O O O O O Si Si O O O O O O Si O O O O O O Hf O O O O O Hf O O Hf O Hf O O Hf O O O Hf Hf O Hf Hf O O Hf O O O O Hf Hf O Hf Hf Hf O O O O Hf O O O O O O O Hf O Hf Hf O O Hf O O O O Hf Hf Hf O Hf O O Po Po Po O O O O Po O Po O O O Po O O O Po O Po O O Po O O O Po O O Po O O O Po O O", "tags": "100111101110010111010010101001011010100111000111111010001110000100111010112212212112222221111121121222211212222121211112221111112122212121211122111111111111111111111111111111111111", "positions_angstrom": [[8.559, 4.52, 16.6], [10.06, 7.42, 6.206], [2.42, 7.739, 7.344], [3.636, 8.057, 9.632], [3.927, 4.423, 17.947], [0.752, 3.459, 9.413], [4.119, 4.262, 9.946], [6.4, 3.985, 6.752], [5.405, 8.785, 14.35], [2.798, 2.388, 13.014], [8.156, 2.351, 11.303], [7.18, 6.887, 5.9], [9.618, 8.591, 7.258], [5.768, 4.617, 12.184], [2.889, 2.609, 8.268], [0.621, 9.506, 9.866], [0.458, 3.375, 11.001], [7.492, 4.829, 9.448], [6.654, 5.325, 5.81], [0.046, 4.899, 11.469], [2.307, 5.9, 5.549], [6.117, 7.909, 5.169], [5.052, 5.217, 10.908], [0.992, 3.598, 6.742], [3.531, 3.752, 13.326], [8.722, 7.001, 5.34], [9.814, 7.591, 11.144], [6.251, 1.048, 8.316], [8.091, 9.01, 7.622], [2.332, 1.663, 14.42], [3.432, 8.661, 8.194], [2.519, 0.628, 10.404], [0.345, 9.672, 12.599], [0.709, 1.144, 8.19], [6.2, 5.728, 9.848], [4.889, 4.062, 7.322], [9.379, 6.046, 11.161], [2.571, 5.163, 8.023], [4.986, 8.916, 5.794], [1.746, 7.666, 11.452], [1.575, 0.107, 9.164], [5.153, 3.949, 18.913], [0.806, 8.001, 5.302], [0.138, 6.085, 6.967], [6.625, 2.439, 6.171], [5.234, 0.001, 10.377], [7.576, 0.956, 10.742], [7.557, 3.513, 10.371], [5.988, 3.775, 14.917], [8.819, 5.71, 9.676], [3.312, 7.79, 11.178], [2.778, 10.134, 8.187], [0.464, 8.725, 11.332], [1.266, 2.675, 8.077], [3.678, 4.028, 8.388], [6.469, 0.862, 6.691], [4.21, 6.504, 11.506], [3.855, 0.19, 11.201], [9.766, 2.301, 11.157], [7.447, 4.266, 7.952], [7.717, 10.283, 6.635], [4.834, 8.659, 7.4], [3.55, 8.438, 5.107], [6.671, 0.224, 9.64], [1.484, 5.181, 6.797], [7.299, 7.582, 7.385], [1.63, 2.799, 11.955], [7.584, 9.464, 9.118], [9.982, 4.756, 17.343], [5.354, 0.035, 5.766], [0.321, 9.771, 20.237], [2.321, 7.546, 5.73], [2.376, 4.557, 18.451], [1.734, 4.494, 15.271], [3.852, 4.605, 25.8], [6.298, 8.099, 25.848], [8.006, 1.046, 22.103], [6.617, 6.347, 24.036], [7.734, 1.099, 24.316], [4.346, 5.779, 17.115], [3.896, 6.344, 23.84], [5.596, 9.763, 20.199], [2.792, 8.174, 22.192], [9.151, 9.847, 23.839], [7.735, 4.598, 24.322], [9.105, 8.099, 25.796], [3.851, 1.1, 25.791], [2.486, 8.096, 24.317], [6.292, 1.095, 25.841], [1.579, 4.599, 20.472], [1.912, 8.252, 18.445], [7.91, 8.161, 15.895], [9.416, 9.785, 21.731], [6.895, 8.258, 18.31], [9.099, 1.101, 25.792], [0.334, 7.055, 15.599], [7.299, 4.457, 13.564], [10.399, 6.347, 25.425], [10.534, 7.981, 21.94], [2.486, 4.598, 24.322], [5.151, 9.845, 25.419], [6.616, 2.849, 24.033], [1.371, 9.848, 24.038], [6.67, 4.72, 20.234], [8.713, 4.704, 14.998], [6.296, 4.594, 25.851], [2.81, 6.71, 14.024], [9.145, 2.852, 23.839], [5.148, 6.346, 25.427], [2.482, 1.099, 24.32], [3.896, 2.855, 23.841], [9.384, 6.291, 21.674], [7.737, 8.097, 24.321], [4.075, 2.881, 21.813], [1.367, 6.346, 24.03], [2.93, 9.757, 20.2], [8.018, 6.281, 20.185], [8.014, 8.104, 22.136], [9.239, 2.921, 21.651], [9.103, 4.605, 25.797], [3.899, 9.845, 23.835], [1.366, 2.848, 24.03], [2.775, 1.059, 22.182], [5.282, 1.322, 21.5], [2.756, 4.6, 22.213], [10.516, 4.616, 21.896], [1.542, 8.073, 20.541], [9.71, 7.771, 18.046], [10.398, 9.846, 25.426], [4.211, 6.374, 21.732], [1.048, 8.095, 25.847], [1.042, 1.099, 25.849], [5.148, 2.848, 25.426], [5.317, 8.094, 22.007], [1.046, 4.595, 25.848], [7.97, 4.611, 22.133], [3.855, 8.098, 25.79], [4.23, 9.854, 21.724], [10.397, 2.848, 25.424], [6.755, 8.066, 20.456], [5.304, 4.497, 21.707], [6.881, 0.904, 20.272], [6.622, 9.846, 24.028], [9.145, 6.349, 23.839], [3.274, 9.684, 17.92], [8.727, 9.349, 17.309], [6.454, 1.872, 16.508], [7.841, 2.63, 12.847], [6.497, 6.364, 14.349], [0.168, 2.944, 20.081], [3.766, 9.194, 11.914], [1.385, 1.173, 20.407], [2.828, 2.898, 20.306], [3.643, 9.754, 14.626], [8.272, 5.908, 12.329], [5.515, 6.466, 20.098], [2.791, 6.366, 20.383], [4.149, 4.824, 14.988], [4.528, 0.338, 16.027], [3.868, 1.27, 12.411], [10.103, 9.728, 15.688], [0.986, 6.015, 14.073], [6.704, 0.903, 18.248], [9.335, 0.241, 14.172], [7.683, 0.546, 15.552], [8.156, 9.801, 20.138], [6.649, 7.871, 12.995], [7.405, 5.526, 17.257], [10.483, 1.166, 21.939], [0.355, 6.296, 19.94], [1.411, 2.474, 16.145], [8.067, 3.03, 17.017], [10.264, 1.995, 15.165], [0.702, 6.474, 17.608], [3.805, 3.387, 16.578], [8.129, 9.102, 13.279], [1.956, 0.679, 17.58], [6.328, 7.142, 16.687], [3.007, 8.604, 16.126], [7.685, 2.876, 20.216]]}, "run_times": ["melt and quench of 2 cells with the learned potential PET-MAD, 64 runs (180 atoms): 2,282 to 5,614 s each on 4 vCPUs (AMD EPYC, Intel Xeon).", "r²SCAN relaxation, 125 runs (180 atoms): 620 to 2,383 s each on 16 vCPUs (AMD EPYC, Intel Xeon).", "HSE06 single point, 4 runs (180 atoms): 995 to 1,113 s each on 16 vCPUs (AMD EPYC)."]}